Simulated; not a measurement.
{"material": "amorphous Al₆₃Hf₃₇ oxide", "family": "optical oxide films and glasses", "design": {"base": "Al", "second": "Hf", "second_percent": 37, "third": null, "third_percent": 0, "fourth": null, "fourth_percent": 0}, "nominal_atomic_percent": {"Al": 23.46, "Hf": 13.78, "O": 62.76}, "method": "One cell of this glass, which learned potentials quenched from the melt and DFT then relaxed. One cell's values scatter about the glass's. Springs kept the hot anions from pairing. So fast a quench leaves more disorder than a real glass has, and the composition may really crystallise or unmix. VASP then calculated the cells in r²SCAN+rVV10 at one k-point, without spin. A cell counts as relaxed if no force is over 0.15 eV/Å. A learned potential proposes how the ions follow a strain or a field, and directions in which it slides are pinned. That can leave one cell's modulus a fifth too high. The moduli are Voigt's averages, an upper bound. Neighbours are counted within 1.32 times the cation's usual distance to its three nearest anions, and their means are over the cations. The mean bond length averages each kind of bond's median. The formation energy is from the elements' crystals and molecules, whose runs had their own cutoff and k-meshes, with no correction. The electrons' responses are plain r²SCAN's. The spectrum is of independent electrons on a finer mesh, with the empty bands raised by HSE06's shift. Tauc's line is fitted where α is 30,000 to 200,000 per cm, and no gap is given where it ends well below the cells' lowest transitions. The index is at 633 nm, from ε∞ in a finite field, with that spectrum's dispersion.", "check_against_measurements": {"summary": "Against measurements on dense films and bulk glasses of oxides and oxynitrides, this method's mean error, and its root-mean-square error in a change, were: density 1% low and 5% (45 cases); Young's modulus 18% low and 21% (29 cases); index 1% high and 3% (34 cases); dielectric constant κ 3% low and 37% (76 cases); Tauc gap 13% low and 23% (31 cases, and 1 with no value). Over amorphous materials of all sorts, they were 1% high and 2% for 50 bond lengths, and 1% high and 13% for 53 coordination numbers. No formation energy or thermal conductivity was compared.", "properties": {"density": {"bar": "met", "least_change_taken_as_resolved": "12%"}, "Young's modulus": {"bar": "missed, with an error in a change of 21% (23% among films), against a bar of 11% and 64% for predicting no change", "least_change_taken_as_resolved": "26%"}, "refractive index": {"bar": "missed, with an error in a change of 4.1% among films, against a bar of 3.5% and 19% for predicting no change", "least_change_taken_as_resolved": "7%"}, "dielectric constant κ": {"bar": "missed, with an error in a change of 37% (45% among films), against a bar of 15% and 90% for predicting no change", "least_change_taken_as_resolved": "57%"}, "Tauc gap": {"bar": "missed, with an error in a change of 23%, against a bar of 9% and 39% for predicting no change", "least_change_taken_as_resolved": "26%"}, "mean bond length": {"bar": "missed, with an error in a change of 2.7% among films, against a bar of 2% and 22% for predicting no change", "least_change_taken_as_resolved": "4%"}, "mean coordination number": {"bar": "missed, with an error in a change of 13% (15% among films), against a bar of 10% and 69% for predicting no change", "least_change_taken_as_resolved": "17%"}}}, "atoms_in_the_cell": {"Al": 24, "Hf": 14, "O": 64}, "density_g_per_cm3": 5.906, "youngs_modulus_gpa": 154.445, "mean_coordination": 5.263, "mean_bond_length_angstrom": 1.941, "formation_energy_ev_per_atom": -3.413, "static_dielectric_constant": 11.869, "refractive_index": 1.845, "tauc_gap_ev": 5.878, "bulk_modulus_gpa": 130.83, "shear_modulus_gpa": 59.254, "electronic_dielectric_constant": 3.332, "hse06_gap_between_levels_at_gamma_ev": 5.794, "failures": [], "structure_from_the_learned_potential": {"cubic_cell_side_angstrom": 10.554, "positions_angstrom": {"Al": [[10.286, 3.466, 2.023], [5.147, 9.276, 3.045], [7.173, 10.352, 5.244], [0.773, 7.097, 9.36], [4.533, 6.655, 1.438], [10.268, 5.391, 3.979], [7.55, 4.888, 2.942], [1.977, 9.923, 6.7], [9.17, 8.93, 0.049], [7.992, 6.212, 5.889], [4.317, 0.219, 5.094], [2.737, 1.901, 2.288], [6.557, 4.929, 8.318], [2.939, 2.4, 5.536], [3.344, 1.666, 9.332], [0.612, 6.594, 1.381], [5.834, 2.178, 8.489], [4.029, 7.316, 4.632], [4.965, 10.175, 7.877], [5.519, 0.265, 0.136], [7.335, 7.981, 8.618], [8.013, 0.441, 8.088], [7.341, 6.513, 0.265], [0.196, 0.604, 9.07]], "Hf": [[2.868, 9.18, 0.516], [3.969, 5.034, 6.836], [0.962, 8.401, 3.886], [1.096, 3.751, 9.964], [0.752, 5.255, 6.853], [0.142, 0.361, 1.838], [2.649, 4.824, 3.53], [6.188, 2.011, 2.871], [8.137, 2.488, 0.233], [4.837, 3.917, 0.491], [3.84, 7.552, 8.437], [8.314, 7.974, 3.133], [9.749, 8.693, 6.759], [6.485, 2.997, 5.779]], "O": [[4.149, 5.062, 4.798], [1.648, 8.074, 1.791], [1.217, 2.539, 1.486], [10.512, 7.019, 7.822], [6.519, 3.812, 3.929], [2.644, 0.665, 5.695], [5.802, 5.744, 0.641], [3.906, 9.104, 4.421], [5.662, 10.292, 6.179], [8.026, 6.271, 1.835], [7.549, 6.32, 4.195], [8.726, 9.271, 8.743], [2.485, 3.649, 6.666], [9.344, 1.852, 1.893], [3.961, 7.52, 0.049], [1.169, 8.593, 5.874], [2.407, 6.859, 4.027], [4.959, 7.409, 2.967], [8.426, 10.296, 6.479], [9.729, 3.788, 0.33], [6.954, 3.596, 1.56], [3.431, 9.335, 7.43], [4.957, 5.767, 8.548], [3.158, 3.522, 9.9], [0.823, 4.986, 2.329], [10.249, 6.967, 3.029], [2.017, 8.329, 9.367], [7.246, 4.835, 6.637], [0.201, 4.05, 8.257], [6.819, 3.525, 9.471], [9.446, 8.547, 4.705], [7.905, 7.643, 6.888], [0.703, 10.317, 3.586], [7.213, 1.901, 7.31], [4.894, 9.59, 1.31], [1.295, 5.733, 10.406], [2.336, 0.318, 1.62], [3.622, 5.162, 1.742], [4.307, 1.359, 7.858], [9.695, 5.852, 5.64], [3.845, 10.47, 9.8], [9.198, 9.371, 1.845], [2.404, 6.072, 7.744], [9.188, 4.192, 3.267], [6.424, 0.347, 9.033], [4.997, 2.011, 10.179], [1.087, 4.737, 4.874], [0.471, 10.284, 7.582], [4.921, 0.504, 3.419], [10.117, 7.418, 0.102], [7.468, 8.247, 0.014], [2.46, 2.73, 3.841], [4.349, 2.642, 2.004], [7.548, 6.2, 9.098], [4.696, 2.177, 5.286], [4.363, 7.026, 6.344], [0.098, 10.122, 10.493], [5.649, 8.547, 8.432], [6.855, 1.033, 1.15], [6.856, 9.247, 3.818], [1.542, 1.693, 9.29], [7.243, 1.427, 4.537], [9.105, 1.364, 9.226], [5.337, 3.633, 7.449]]}}, "structure_relaxed_by_dft": {"cubic_cell_side_angstrom": 10.545, "positions_angstrom": {"Al": [[10.269, 3.457, 2.028], [5.143, 9.265, 3.048], [7.165, 10.345, 5.24], [0.779, 7.081, 9.346], [4.538, 6.65, 1.429], [10.26, 5.387, 3.98], [7.538, 4.888, 2.94], [1.973, 9.914, 6.694], [9.174, 8.92, 0.05], [7.974, 6.21, 5.882], [4.308, 0.219, 5.09], [2.737, 1.895, 2.295], [6.544, 4.926, 8.311], [2.924, 2.399, 5.534], [3.338, 1.669, 9.329], [0.615, 6.586, 1.383], [5.825, 2.175, 8.478], [4.033, 7.293, 4.632], [4.956, 10.169, 7.875], [5.519, 0.254, 0.135], [7.333, 7.981, 8.606], [8.01, 0.449, 8.074], [7.345, 6.507, 0.261], [0.195, 0.601, 9.063]], "Hf": [[2.858, 9.175, 0.508], [3.96, 5.034, 6.834], [0.963, 8.397, 3.883], [1.09, 3.744, 9.963], [0.746, 5.244, 6.844], [0.145, 0.37, 1.84], [2.653, 4.827, 3.521], [6.187, 2.011, 2.867], [8.13, 2.49, 0.229], [4.843, 3.914, 0.482], [3.836, 7.548, 8.431], [8.31, 7.965, 3.122], [9.747, 8.682, 6.75], [6.472, 2.997, 5.773]], "O": [[4.151, 5.068, 4.793], [1.647, 8.071, 1.794], [1.207, 2.523, 1.493], [10.5, 7.01, 7.813], [6.507, 3.807, 3.918], [2.636, 0.664, 5.689], [5.809, 5.738, 0.635], [3.9, 9.089, 4.423], [5.655, 10.29, 6.175], [8.033, 6.26, 1.826], [7.538, 6.315, 4.188], [8.728, 9.263, 8.734], [2.476, 3.65, 6.665], [9.318, 1.852, 1.892], [3.966, 7.52, 0.046], [1.176, 8.578, 5.874], [2.406, 6.848, 4.02], [4.952, 7.401, 2.962], [8.419, 10.289, 6.471], [9.716, 3.787, 0.335], [6.949, 3.595, 1.555], [3.427, 9.331, 7.423], [4.946, 5.76, 8.549], [3.152, 3.518, 9.894], [0.825, 4.975, 2.319], [10.243, 6.954, 3.027], [2.01, 8.327, 9.357], [7.222, 4.834, 6.628], [0.203, 4.037, 8.253], [6.804, 3.527, 9.469], [9.446, 8.528, 4.7], [7.896, 7.643, 6.879], [0.698, 10.318, 3.59], [7.214, 1.91, 7.308], [4.887, 9.581, 1.314], [1.308, 5.726, 10.395], [2.334, 0.317, 1.618], [3.626, 5.158, 1.732], [4.298, 1.362, 7.849], [9.675, 5.844, 5.637], [3.851, 10.456, 9.782], [9.202, 9.356, 1.845], [2.394, 6.076, 7.735], [9.179, 4.189, 3.265], [6.423, 0.35, 9.02], [4.994, 2.008, 10.172], [1.089, 4.738, 4.868], [0.468, 10.278, 7.573], [4.926, 0.498, 3.42], [10.117, 7.408, 0.099], [7.469, 8.243, 0.012], [2.456, 2.736, 3.839], [4.346, 2.636, 2.003], [7.538, 6.197, 9.084], [4.681, 2.176, 5.275], [4.365, 7.018, 6.349], [0.108, 10.112, 10.488], [5.647, 8.545, 8.424], [6.854, 1.03, 1.141], [6.856, 9.237, 3.822], [1.537, 1.693, 9.298], [7.235, 1.429, 4.539], [9.1, 1.36, 9.224], [5.323, 3.626, 7.446]]}}, "run_times": ["melt and quench on the learned potential PET-MAD-S 1.6 (with VASP's single points, to correct its pressure), 3 runs (102 atoms): 5,782 to 7,829 s each on 4 vCPUs (AMD EPYC).", "r²SCAN+rVV10 relaxation in VASP, 6 runs (102 atoms): 198 to 1,092 s each on 16 vCPUs (AMD EPYC, Intel Xeon).", "r²SCAN response to a field in VASP, 4 runs (102 atoms): 1,119 to 1,566 s each on 16 vCPUs (AMD EPYC, Intel Xeon).", "r²SCAN+rVV10 force constants in VASP, 4 runs (102 atoms): 394 to 479 s each on 16 vCPUs (AMD EPYC, Intel Xeon).", "r²SCAN+rVV10 elastic constants in VASP, 6 runs (102 atoms): 579 to 1,401 s each on 16 vCPUs (Intel Xeon).", "HSE06 levels in VASP, 4 runs (102 atoms): 125 to 229 s each on 16 vCPUs (AMD EPYC).", "r²SCAN optical spectrum in VASP, 4 runs (102 atoms): 410 to 912 s each on 16 vCPUs (AMD EPYC, Intel Xeon).", "melt and quench on the learned potential PET-MAD-S 1.6, 3 runs (102 atoms): 8,857 to 9,044 s each on 4 vCPUs (AMD EPYC)."]}